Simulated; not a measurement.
{"formula": "C20H14F4I2N2O4", "space_group": "P-1", "property": "relaxed structure and formation energy", "method": {"name": "r²SCAN+rVV10", "program": "dft", "known_error": "On molecular and organic crystals with hydrogen in our tests, none with a Hubbard U, it put 14 formation energies 0.1 eV per atom below their measured enthalpies, and made volumes 5% too small, on average. Its competing phases and elements may have used any of our builds. Put on one zero, their energies agreed within 0.13 meV per atom in nine of ten, but about one magnetic run in fifty ended in another state."}, "notes": ["The values with spin–orbit coupling rest on a further run, with no atom moved. All the others leave it out.", "The hull is built from a list of measured and predicted phases of these elements, in the same method. Most of those were relaxed by a learned potential and then loosely by DFT, which in a few left the potential's cell as it was.", "The formation energy leaves out zero-point energy, which matters with so much hydrogen.", "The cohesive energy is relative to free atoms, and not to free molecules.", "An organic compound can lie far above the hull and still keep, since its bonds change only over high barriers.", "The groups are judged by their atoms' distances, and leave out bonds to metals.", "A label such as C1 counts that element's sites, in the structure's order.", "The formation energy is relative to graphite, H₂ molecules, O₂ molecules, N₂ molecules, solid I₂ and F₂ molecules.", "Our list of phases has no other structure of this formula, so none was compared.", "In a crystal of molecules, the gap in r²SCAN+rVV10 was typically 35 to 45% narrower than by G₀W₀ in our tests."], "structure": {"cell": {"a": 3.991, "b": 10.545, "c": 12.545, "alpha": 92.09, "beta": 97.93, "gamma": 90.15}, "sites": [["C", "2i", -0.0058, 0.1247, 0.4723], ["C", "2i", 0.1134, 0.9099, 0.4323], ["C", "2i", 0.1099, 0.0353, 0.4024], ["C", "2i", 0.2994, 0.1403, 0.9608], ["C", "2i", 0.33, 0.6423, 0.0007], ["C", "2i", 0.3442, 0.2132, 0.874], ["C", "2i", 0.3928, 0.7202, 0.9192], ["C", "2i", 0.3975, 0.5906, 0.1931], ["C", "2i", 0.466, 0.6753, 0.1062], ["C", "2i", 0.4772, 0.4561, 0.6253], ["H", "2i", 0.1561, 0.0522, 0.9478], ["H", "2i", 0.1787, 0.5575, 0.9813], ["H", "2i", 0.2349, 0.1833, 0.7932], ["H", "2i", 0.2927, 0.6961, 0.8361], ["H", "2i", 0.2559, 0.5483, 0.3843], ["H", "2i", 0.3211, 0.4148, 0.5547], ["H", "2i", 0.408, 0.5545, 0.6408], ["O", "2i", 0.1926, 0.5043, 0.18], ["O", "2i", 0.414, 0.3796, 0.7129], ["N", "2i", 0.4259, 0.1727, 0.0624], ["I", "2i", 0.2551, 0.0868, 0.255], ["F", "2i", -0.0206, 0.2478, 0.4483], ["F", "2i", 0.2246, 0.8184, 0.3692]], "relaxed_in": "r²SCAN+rVV10", "before_relaxation": {"source": "a measured one from the Crystallography Open Database", "space_group": "P-1", "cell": {"a": 4.158, "b": 10.797, "c": 12.796, "alpha": 91.1, "beta": 97.91, "gamma": 90.91}, "sites": [["C", "2i", 0.0047, 0.1214, 0.4714], ["C", "2i", 0.1014, 0.9103, 0.4346], ["C", "2i", 0.1093, 0.034, 0.4037], ["C", "2i", 0.3037, 0.1423, 0.9618], ["C", "2i", 0.3255, 0.6467, 0.0009], ["C", "2i", 0.3489, 0.2161, 0.8764], ["C", "2i", 0.3878, 0.7254, 0.9211], ["C", "2i", 0.3933, 0.5896, 0.19], ["C", "2i", 0.4607, 0.676, 0.1043], ["C", "2i", 0.4757, 0.4602, 0.6303], ["H", "2i", 0.1769, 0.0683, 0.9484], ["H", "2i", 0.1934, 0.5744, 0.9852], ["H", "2i", 0.2525, 0.1935, 0.8068], ["H", "2i", 0.2967, 0.7044, 0.8506], ["H", "2i", 0.2975, 0.5445, 0.3822], ["H", "2i", 0.3328, 0.4323, 0.5665], ["H", "2i", 0.4263, 0.546, 0.6476], ["O", "2i", 0.1981, 0.5045, 0.1773], ["O", "2i", 0.4241, 0.381, 0.7179], ["N", "2i", 0.4293, 0.1701, 0.0616], ["I", "2i", 0.255, 0.0828, 0.2581], ["F", "2i", 0.0018, 0.2437, 0.4457], ["F", "2i", 0.2029, 0.8198, 0.3729]]}}, "values": {"formation_energy_eV_per_atom": -0.305, "energy_above_hull_meV_per_atom": 341, "cohesive_energy_eV_per_atom": 4.96, "band_gap_eV": 2.73, "gap_is_direct": true, "least_direct_gap_eV": 2.73, "density_g_per_cm3": 2.15, "volume_Å3_per_atom": 11.36, "magnetic_order": "none", "formation_energy_with_spin_orbit_eV_per_atom": -0.304, "band_gap_with_spin_orbit_eV": 2.67, "least_direct_gap_with_spin_orbit_eV": 2.67, "covalent_groups_of_non_metals_per_formula_unit": {"C6F4I2": 1, "C7H7NO2": 2}, "dimensions_of_bonding": 0, "is_polar": false, "nearest_neighbours_Å": {"C–H": 1.08, "C–O": 1.21, "C–F": 1.34, "C–N": 1.34, "C–C": 1.38, "C–I": 2.1}, "neighbours": {"C1 and C2": "1 F at 1.34 Å and 2 C at 1.39 Å", "C3": "2 C at 1.39 Å (117° apart) and 1 I at 2.10 Å", "C4 and C7": "1 H at 1.08 Å, 1 N at 1.34 Å and 1 C at 1.38 to 1.39 Å (N–C–C 123°)", "C5 and C6": "1 H at 1.08 Å and 2 C at 1.38 to 1.39 Å (C–C–C 118 to 119°)", "C8": "2 O at 1.21 and 1.33 Å (124° apart) and 1 C at 1.49 Å", "C9": "3 C (2 at 1.39 and 1 at 1.49 Å)", "C10": "3 H at 1.09 Å and 1 O at 1.44 Å", "H1, H2, H3, H4, H5, H6 and H7": "1 C at 1.08 to 1.09 Å", "O1": "1 C at 1.21 Å", "O2": "2 C at 1.33 and 1.44 Å (115° apart)", "N": "2 C at 1.34 Å (118° apart)", "I": "1 C at 2.10 Å", "F1 and F2": "1 C at 1.34 Å"}, "lowest_mixture_of_other_formulas": [{"formula": "C", "share_of_atoms": 0.409}, {"formula": "NH4HF2", "space_group": "Pmna", "share_of_atoms": 0.209, "formation_energy_eV_per_atom": -1.183, "structure_is_from": "the Materials Project"}, {"formula": "(H3O)F", "space_group": "Pnma", "share_of_atoms": 0.174, "formation_energy_eV_per_atom": -1.363, "structure_is_from": "the Materials Project"}, {"formula": "NH4I3", "space_group": "Pnma", "share_of_atoms": 0.104, "formation_energy_eV_per_atom": -0.387, "structure_is_from": "the Materials Project"}, {"formula": "CO2", "space_group": "Pa-3", "share_of_atoms": 0.078, "formation_energy_eV_per_atom": -1.384, "structure_is_from": "the Materials Project"}, {"formula": "NH4I", "space_group": "P4/nmm", "share_of_atoms": 0.026, "formation_energy_eV_per_atom": -0.499, "structure_is_from": "the Materials Project"}], "energy_above_that_mixture_meV_per_atom": 341}, "measured": ["Measured at 173 K: a = 4.158 Å, b = 10.797 Å, c = 12.796 Å, α = 91.10°, β = 97.91° and γ = 90.91° (Russo et al., CrystEngComm, 2007; COD 7202832). The relaxed volume is 8.1% smaller. In the measured cell, the relaxed fractional coordinates put every atom but H within 0.12 Å of its measured place, and every H within 0.24 Å. A measured place of H is often rough, above all where it was found with X-rays, which hardly see H and put it too near the atom that it is bonded to.", "Measured: volume 12.37 Å³/atom (173 K, diffraction)."], "notes_on_the_results": {"notes": ["DFT reaches this structure both by itself and after a learned potential has taken the relaxation's first steps. No distortion of lower symmetry was looked for, except any that an order of spins or orbitals brings, so the crystal may be unstable against one.", "Its volume ends 8% smaller than in the measured structure from which it began. The calculation leaves out thermal and zero-point expansion.", "The strongest bonds, judged by their lengths, form separate C₇H₇O₂N and C₆I₂F₄ groups, and the shortest contact between those is H–H at 1.99 Å. That joins two of one kind of part, and not parts of different kinds. Between atoms other than H it is N–I at 2.78 Å.", "No moments survive from a start with parallel spins.", "The band gap is direct, at Γ. The valence bands are as high at the zone-boundary point k = (0, 0.5, 0), to within 0.01 eV. Here k is in the reciprocal axes of the conventional cell."]}, "run_times": {"relaxation_and_ground_state": ["The learned potential PET-MAD, first guess at the structure, which DFT may not use (46 atoms): 22 s on 4 vCPUs (Intel Xeon).", "r²SCAN+rVV10 single point, 3 runs (46 atoms): from 8 s to 12 s (both of those: 20 k-points, spin-polarised) on 16 vCPUs, summing to 31 s.", "r²SCAN+rVV10 relaxation, 4 runs (46 atoms): from 6 s (20 k-points, 2 steps) to 39 s (12 k-points, 11 steps) on 16 vCPUs, summing to 82 s.", "r²SCAN+rVV10 single point with band energies, 2 runs (46 atoms, 20 k-points): 7 s (bands at 36 k-points) and 13 s (bands at 92 k-points) on 16 vCPUs (AMD EPYC).", "r²SCAN+rVV10+SOC single point with band energies (46 atoms, 16 k-points, bands at 12 k-points): 38 s on 16 vCPUs (Intel Xeon).", "Together these used 47 vCPU-minutes."]}}